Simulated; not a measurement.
{"formula": "Lu2Sn2O7", "space_group": "Fd-3m", "property": "point defect", "of": {"defect": "F on O's site", "site": ["O", "48f", 0.4098, 0.125, 0.125]}, "method": {"name": "HSE06 supercell at one k-point, with the atoms held where r²SCAN left them after a search in PBEsol, and corrected for its size", "program": "VASP 6.6.1, with our DFT code for the band gap and the permittivities, and pydefect 0.10.1 for the correction", "known_error": "Twenty donors' levels were 0.13 eV from measured ones on average, but the eight deeper than 0.1 eV were 0.3 off and the worst 1.2."}, "notes": ["Charges from +1 to −1 were calculated, in a supercell of 88 atoms whose images lie 10.3 Å apart. There, at one mean-value k-point, away from Γ, VASP relaxed twelve defect structures with PBEsol, and then, with r²SCAN, the best at each charge that the defect held. A relaxation stops, often at its first step in the second functional, once it is predicted to gain under 4 meV more in the first or 8 meV in the second, and that gain is counted. One that runs out of steps may have up to 50 meV left. The size correction (after Kumagai and Oba) uses a static permittivity of 21. Of two sites it is on the one that is lowest at a charge of +1, by 0.10 eV in PBEsol. Its other charges were started only there, and on another site its levels may differ.", "Only the nearest neighbours are listed, so longer bonds may be left out.", "The remaining notes are on the crystal's structure and ground state.", "The gap in r²SCAN is typically 20 to 30% too narrow, by our tests."], "caution": "Some of these results are doubtful; see the notes after them.", "values": {"host_band_gap_eV": 4.42, "stable_charges": [1, -1], "transition_levels": [{"charges": "+1/-1", "above_valence_band_eV": 3.87, "below_conduction_band_eV": 0.55}]}, "structure": {"origin_choice": 2, "cell": {"a": 10.3}, "sites": [["Lu", "16c", 0, 0, 0], ["Sn", "16d", 0.5, 0.5, 0.5], ["O", "8a", 0.125, 0.125, 0.125], ["O", "48f", 0.4098, 0.125, 0.125]], "relaxed_in": "r²SCAN", "starting_structure": "a calculated one from the Materials Project"}, "ground_state": {"method": "r²SCAN", "program": "our DFT code", "energy_above_hull_meV_per_atom": 0, "magnetic_order": "none"}, "notes_on_the_results": {"notes": ["VASP then ran HSE06 on four of the defect's structures and on the perfect cell, with the atoms held. Those are the states that were stable in r²SCAN or might become so, and the hybrid hasn't tested any other charge. The valence-band top is the perfect cell's highest level, moved by r²SCAN's step from its k-point to the true top, and the gap of 4.4 eV is HSE06's by our DFT code. These values leave out spin–orbit coupling, which narrows the ground state's gap by 0.02 eV.", "As the Fermi level rises through the gap, the defect's charge goes from +1 to −1. (+1/−1) lies 3.87 eV above the valence-band top and 0.55 eV below the conduction-band bottom. It takes more than one electron at once (negative U), and there the charge 0 lies 0.54 eV higher by a hydrogen-like estimate.", "Counting from the valence-band top, the study from r²SCAN's energies, in the same gap, has (+1/−1) at 3.77 eV.", "At a charge of +1, it has 2 Sn at 2.13 Å, 4 O at 2.58 Å and 2 Lu at 2.67 Å, where O had 2 Sn at 2.04 Å, 2 Lu at 2.45 Å and 4 O at 2.62 Å. At a charge of −1, it has 2 Lu at 2.17 Å, 5 O at 2.35 to 2.61 Å and 2 Sn at 2.42 to 2.47 Å, where O had 2 Sn at 2.04 Å, 2 Lu at 2.45 Å and 4 O at 2.62 Å, and lies 0.8 Å off the site.", "HSE06 often makes so wide a gap too narrow, by a few tenths of an eV or, in the widest, by over 2 eV, so levels may lie further from one edge or both than is given, and one just inside the true gap may be missed."]}, "run_times": {"this_property": ["Our DFT code, r²SCAN single point (22 atoms, 4×4×4 k-mesh): 11 s on 4 vCPUs (AMD EPYC).", "Our DFT code, HSE06 single point (22 atoms, 3×3×3 k-mesh): 21 s on 16 vCPUs (AMD EPYC).", "Our DFT code, r²SCAN single point with band energies (22 atoms, 4×4×4 k-mesh, bands at 4 k-points): 11 s on 4 vCPUs (AMD EPYC).", "Our DFT code, r²SCAN DFPT Γ-point phonons, permittivity and Born charges with their ground state (22 atoms, 4×4×4 k-mesh, further k-points of its own for the field's response): 65 s on 16 vCPUs (AMD EPYC).", "pydefect, finite-size charge corrections, 16 runs: 2 to 3 s each on 4 vCPUs, summing to 41 s.", "Its runs, timed or not, include those on the perfect crystal, and the semilocal search for the defect's structures."]}}